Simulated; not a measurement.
{"formula": "CaLa2B10O19", "space_group": "C2", "property": "Bader charges", "method": {"name": "r²SCAN, with Bader's analysis of the density", "program": "our DFT code", "known_error": "In our tests on over 100 crystals, our DFT code's and VASP's mean charges of an element differed by 0.01 e in the median, and by about 0.3 e at most, in perchlorates, where our DFT code's match a calculation with all the electrons."}, "notes": ["Sites are numbered by element in the order of the structure's list, and are given only where an element's atoms differ by 0.05 e or more.", "A Bader charge is not an oxidation state: in a salt it's usually smaller, and in an alloy it also counts how the atoms share the space.", "Our own script averages the atoms' charges, and gives any maximum of the density on a bond between two like atoms of a non-metal or metalloid to those atoms.", "The remaining notes are on the crystal's structure and ground state.", "The gap in r²SCAN is typically 20 to 30% too narrow, by our tests."], "structure": {"cell": {"a": 11.047, "b": 6.572, "c": 9.117, "beta": 91.44}, "sites": [["Ca", "2a", 0, -0.0036, 0], ["La", "4c", 0.1626, 0.184, 0.6417], ["B", "4c", 0.0383, 0.5083, 0.3383], ["B", "4c", 0.0663, 0.877, 0.3735], ["B", "4c", 0.1152, 0.7452, 0.7705], ["B", "4c", 0.1726, 0.1973, 0.2916], ["B", "4c", 0.2324, 0.2059, 0.0284], ["O", "2b", 0, 0.9502, 0.5], ["O", "4c", 0.0164, 0.8937, 0.7539], ["O", "4c", 0.0707, 0.3087, 0.3659], ["O", "4c", 0.0728, 0.5389, 0.723], ["O", "4c", 0.1104, 0.6628, 0.3871], ["O", "4c", 0.1451, 0.1837, 0.1354], ["O", "4c", 0.1488, 0.7397, 0.9273], ["O", "4c", 0.1772, 0.997, 0.363], ["O", "4c", 0.1944, 0.1854, 0.8885], ["O", "4c", 0.2165, 0.8092, 0.6809]], "relaxed_in": "r²SCAN", "starting_structure": "a measured one from the Crystallography Open Database"}, "values": {"mean_charges_e": {"Ca": 1.66, "La": 2.29, "B": 2.43, "O": -1.61}, "charges_of_unlike_sites_e": {"O1": -1.6, "O2": -1.61, "O3": -1.62, "O4": -1.61, "O5": -1.62, "O6": -1.63, "O7": -1.63, "O8": -1.61, "O9": -1.54, "O10": -1.61}, "mean_basin_volumes_Å3": {"Ca": 12.0, "La": 18.0, "B": 1.3, "O": 14.0}}, "ground_state": {"method": "r²SCAN", "program": "our DFT code", "energy_above_hull_meV_per_atom": 0, "magnetic_order": "none"}, "run_times": {"this_property": ["Our DFT code, r²SCAN single point with Bader charges (32 atoms, 120 k-points): 32 s on 16 vCPUs (AMD EPYC)."]}}